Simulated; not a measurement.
{"material": "amorphous Al₅₄Hf₄₁Ta₅ oxide", "nominal_atomic_percent": {"Al": 19.6, "Hf": 14.88, "O": 63.7, "Ta": 1.81}, "how_its_cells_were_made": "The learned potential PET-MAD-S 1.6 cooled 6 melts of about 101 atoms (starting temperature 4100 to 4300 K) at 91 to 95 K/ps, with its pressure corrected to DFT's, to 45% of their starting temperature, and then to 300 K in a few ps. VASP, in r²SCAN+rVV10 without spin, then relaxed each glass's atoms and volume at 0 K. Springs kept the hot anions from pairing. So fast a quench leaves more disorder than a real glass has, and the composition may really crystallise or unmix.", "cell": "Number 4 of 6. One cell's values scatter about the glass's.", "atoms_in_the_cell": {"Al": 20, "Hf": 15, "O": 65, "Ta": 2}, "structure": {"method": "A learned potential's quench, last relaxed in r²SCAN+rVV10 by our DFT code.", "cubic_cell_side_angstrom": 10.598, "positions_angstrom": {"Al": [[2.49, 7.09, 8.24], [0.91, 1.56, 5.34], [9.31, 1.96, 10.13], [6.89, 7.17, 0.11], [7.28, 5.07, 7.97], [1.53, 1.21, 0.31], [0.33, 2.74, 2.35], [3.81, 0.17, 8.71], [9.07, 1.05, 3.2], [2.59, 9.69, 6.4], [0.33, 7.77, 2.15], [10.49, 5.36, 8.6], [0.48, 0.29, 8.25], [10.19, 9.49, 4.96], [0.09, 8.19, 9.81], [5.43, 2.33, 7.83], [9.89, 3.13, 7.29], [4.13, 0.59, 1.19], [3.32, 2.79, 3.57], [1.72, 4.23, 10.25]], "Hf": [[6.57, 10.16, 9.89], [8.28, 0.97, 6.69], [2.5, 5.63, 2.58], [7.31, 6.48, 5.24], [0.15, 4.96, 4.42], [5.63, 5.43, 2.34], [9.37, 5.21, 1.2], [2.3, 9.75, 2.91], [3.69, 6.84, 5.33], [2.46, 3.85, 7.25], [6.88, 3.24, 4.9], [4.85, 4.99, 9.85], [7.19, 2.35, 1.23], [4.54, 0.77, 5.23], [3.57, 7.93, 0.24]], "O": [[8.38, 10.18, 2.48], [0.3, 6.05, 2.47], [3.34, 9.63, 4.68], [1.46, 5.77, 7.85], [4.02, 4.23, 2.74], [1.81, 6.13, 4.5], [0.68, 3.54, 5.93], [9.33, 8.56, 6.14], [0.13, 1.61, 3.75], [8.95, 0.19, 4.89], [9.28, 5.99, 5.03], [3.18, 0.96, 10.32], [5.87, 10.43, 4.03], [10.15, 9.47, 8.69], [7.61, 6.84, 7.26], [4.98, 2.63, 4.43], [3.89, 9.49, 1.65], [1.06, 10.26, 5.57], [1.67, 3.72, 3.24], [3.97, 6.68, 9.07], [9.71, 4.02, 2.8], [5.52, 7.28, 5.63], [7.63, 6.14, 1.39], [6.78, 4.72, 6.26], [3.61, 5.15, 6.32], [8.59, 3.56, 0.19], [8.67, 2.8, 5.8], [1.85, 8.02, 9.65], [7.88, 0.96, 10.44], [2.67, 7.97, 6.74], [7.55, 10.04, 7.83], [4.22, 10.36, 6.93], [0.68, 3.56, 8.52], [3.16, 3.95, 9.2], [10.55, 1.34, 6.91], [0.26, 1.17, 9.73], [2.13, 10.43, 8.06], [7.24, 7.82, 3.62], [5.84, 3.9, 0.93], [1.26, 0.0, 1.5], [6.7, 5.88, 9.47], [6.84, 4.97, 3.8], [6.43, 8.78, 0.99], [9.86, 7.05, 8.72], [7.6, 2.18, 3.2], [3.37, 1.24, 2.63], [2.79, 5.46, 0.58], [7.6, 8.36, 9.58], [3.8, 2.35, 7.23], [6.35, 1.68, 6.38], [2.12, 7.82, 1.91], [5.44, 1.0, 8.94], [9.59, 1.74, 1.53], [4.52, 9.35, 9.68], [0.34, 8.86, 3.5], [4.18, 6.64, 3.27], [5.16, 6.63, 0.7], [5.84, 0.78, 1.13], [9.05, 4.65, 7.87], [8.77, 2.06, 8.35], [9.98, 7.86, 0.74], [5.96, 3.82, 8.53], [0.2, 5.23, 10.36], [1.34, 2.9, 0.82], [2.63, 1.82, 5.01]], "Ta": [[8.59, 8.31, 7.86], [6.78, 9.38, 2.78]]}}, "density": {"method": "The volume that VASP's r²SCAN+rVV10 gave after the learned potential's quench.", "known_error": "It was 4% from the measured density (root mean square) in 45 oxide glasses and dense films.", "g_per_cm3": 6.44}, "thermal_conductivity": {"method": "Calculated by the harmonic theory of Allen and Feldman, in r²SCAN+rVV10 without spin, by our plane-wave PAW DFT code. That relaxed the cell's atoms again at its volume, to 0.003 eV/Å, and found its force constants by perturbation theory, at 500 eV and Γ. They were interpolated to 4×4×4 wavevectors, with the long-ranged forces of the Born charges. A mode's diffusivity sums its couplings to the others by the heat flux, and we gave that sum's delta function a Gaussian's standard deviation of 1.3 meV, which is four spacings of the lower half of the modes. The modes have Bose–Einstein statistics, and the structure is frozen at every temperature. Anharmonicity, the long free paths of sound waves, any electrons' heat and a film's interfaces are left out.", "known_error": "It usually reads low, and it failed its check on films. For about 55 bulk oxide glasses at room temperature, it gave a median 0.8 of the measured value, and 0.65 to 1.1 for eight in ten. About a quarter of those were measured as diffusivities, which we multiplied by our own heat capacities. For 19 oxide and nitride films the median was 0.8 too, but that range was 0.5 to 1.6, and it predicted the changes between one laboratory's films no better than assuming none. In–Zn and In–Ga–Zn oxides read 0.45 to 0.75, and no oxide of Hf or Zr could be checked. Other temperatures are nearly unchecked, and the cold values can be much lower still, as Si₃N₄'s was at 100 K.", "cautions": ["Some of these results are doubtful; see the notes after them."], "at_300_k_w_per_m_k": 0.912, "along_x_y_and_z_at_300_k_w_per_m_k": [0.842, 0.894, 1.0], "by_temperature_w_per_m_k": {"100 K": 0.396, "150 K": 0.576, "200 K": 0.72, "250 K": 0.83, "300 K": 0.912, "400 K": 1.02, "500 K": 1.08, "600 K": 1.12}, "notes_on_the_results": {"cautions": ["In this cell, some interpolated modes away from Γ are imaginary, and are left out."]}}, "dielectric_response": {"method": "Perturbation theory in r²SCAN+rVV10 by our DFT code, on a shifted 2×2×2 mesh, with the ions' part from the harmonic modes at Γ. One soft mode can dominate that part in a cell.", "known_error": "These weren't themselves checked against measurements. In 356 oxide cells both constants were a median 2% above those of a method in VASP, whose static constant erred by about 25% against measured oxides. That one was 1.6 to 1.8 times too high for five of nine films with much La or Zr, and only 0.4 to 0.6 of the four highest measured constants, those of Nb₂O₅, SrTa₂O₆, LaLuO₃ and a bismuth borate.", "electronic_dielectric_constant": 3.59, "static_dielectric_constant": 13.9, "mean_born_charges_e": {"Al": 2.95, "Hf": 4.75, "O": -2.16, "Ta": 5.28}}, "run_times": ["r²SCAN+rVV10 relaxation, perturbation theory with a field and Allen–Feldman sums in our DFT code (102 atoms): 602 s on 16 vCPUs (AMD EPYC)."]}